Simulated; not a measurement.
{"formula": "La4PtTe3", "space_group": "Cmmm", "property": "band gap", "method": {"name": "HSE06, without phonons or spin–orbit coupling", "program": "dft", "known_error": "In our tests HSE06 closed several narrow gaps, of up to 0.3 eV, and an optical one of 0.75 eV. A zero can also be false where the real crystal has a lower symmetry."}, "notes": ["The calculation keeps the crystal's symmetry, so it could miss a gap that needs orbitals or charges to order, or atoms to pair."], "values": {"band_gap_eV": 0.0, "band_gap_with_spin_orbit_eV": null}, "structure": {"cell": {"a": 9.21, "b": 12.934, "c": 4.372}, "sites": [["La", "4g", 0.285, 0, 0], ["La", "4j", 0, 0.2552, 0.5], ["Pt", "2c", 0.5, 0, 0.5], ["Te", "2d", 0, 0, 0.5], ["Te", "4e", 0.25, 0.25, 0]], "relaxed_in": "r²SCAN+rVV10", "starting_structure": "a calculated one from the Alexandria database"}, "ground_state": {"method": "r²SCAN+rVV10", "program": "dft", "energy_above_hull_meV_per_atom": 29, "band_gap_eV": 0.0, "band_gap_with_spin_orbit_eV": 0.0, "magnetic_order": "none"}, "notes_on_the_results": {"notes": ["HSE06 with spin–orbit coupling wasn't run, since so plain a metal would have no gap with it either."]}, "run_times": {"this_property": ["HSE06 single point with band energies (8 atoms, 54 k-points, bands at 13 k-points): 4.5 min on 16 vCPUs (AMD EPYC).", "HSE06 single point (8 atoms, 54 k-points): 78 s on 16 vCPUs (AMD EPYC).", "Together these used 93 vCPU-minutes."]}}